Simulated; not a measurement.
{"formula": "Al8Si", "space_group": "I4/mmm", "property": "surface energy and work function", "of": {"face": "(3 0 1)", "termination": "Al8Si, with Al8Si at 2.29 Å beneath it as cut"}, "method": {"name": "r²SCAN on a slab", "program": "dft", "known_error": "In our r²SCAN tests, work functions were 0.2 eV too low on average and up to 0.7 (37 faces of 16 crystals), and five elements' mean surface energies within 21% of measurement; compounds' are untested."}, "notes": ["The surface stress is rough: in our test on one face of a metal, it went from 0.8 to 1.9 N/m with the mesh and the thickness.", "The cut breaks 34.2 Al–Al (2.79 to 2.82 Å) and 9.8 Al–Si (2.79 to 2.80 Å) bonds per nm², for the two new faces together.", "The slab is bare and stoichiometric. A learned potential (PET-OMat) chose its cut and starting positions, from which r²SCAN relaxed it. A reconstruction may have been missed, and no other thickness was tried."], "structure": {"cell": {"a": 8.403, "c": 3.987}, "sites": [["Al", "8h", 0.3341, 0.3341, 0], ["Al", "8i", 0.3322, 0, 0], ["Si", "2a", 0, 0, 0]], "relaxed_in": "r²SCAN", "starting_structure": "a calculated one from the Alexandria database", "slab": {"atoms": 45, "thickness_A": 11.5, "surface_cell": {"a": 8.4, "b": 8.43, "gamma": 60.1}}}, "values": {"surface_energy_J_per_m2": 0.89, "work_function_eV": 4.15, "tensile_surface_stress_averaged_over_directions_N_per_m": 2.2, "outer_atoms_move_out_from_slab_middle_A": {"Al": 0.08, "Si": -0.02}}, "ground_state": {"method": "r²SCAN", "program": "dft", "energy_above_hull_meV_per_atom": 64, "magnetic_order": "none"}, "run_times": {"this_property": ["The learned potential PET-OMat, first guess at the structure, which DFT may not use (9 atoms): 7 s on 4 vCPUs (AMD EPYC).", "The learned potential PET-OMat, screening and relaxations of candidate slabs, 3 runs (at most 112 atoms): from 53 s (1 face) to 3.9 min (13 faces) on 16 vCPUs (AMD EPYC), summing to 6.2 min.", "r²SCAN relaxation in a fixed cell, 5 runs (cell with vacuum): from 16 s (45 atoms, 25 k-points, 4 steps) to 34 s (54 atoms, 25 k-points, 5 steps) on 16 vCPUs (AMD EPYC), summing to 1.9 min.", "r²SCAN single point, 6 runs: from 16 s (27 atoms, 98 k-points, cell with vacuum) to 33 s (54 atoms, 49 k-points, cell with vacuum) on 16 vCPUs (AMD EPYC), summing to 2.3 min.", "r²SCAN single point, 3 runs (9 atoms): from 22 s (1,421 k-points) to 38 s (1,568 k-points) on 4 vCPUs (AMD EPYC), summing to 94 s.", "Together these used 2.9 vCPU-hours.", "These runs were for 5 cuts of its faces together."]}}